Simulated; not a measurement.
{"formula": "MgCrSF5", "space_group": "P-1", "property": "magnetic ordering temperature, exchange couplings and magnons", "method": {"name": "r²SCAN+U (U = 1 eV on Cr) fit to collinear orders' energies, with a classical Monte Carlo", "program": "The DFT code and UppASD 6.0.2", "known_error": "On oxides and fluorides with a U it was mostly too low, and came within a quarter of the measured ordering temperature for 7 of 9 in our first test but only 1 of 11 in a second, where it gave 0.1 to 2 times the measured one, and it was far too high for a ferromagnetic iodide."}, "notes": ["These values belong to the calculated collinear order, which may well not be the real one, and another order would have others.", "The couplings are from the energies of collinear orders, with the relaxed crystal held. 22 runs were made, in cells of up to 32 atoms. The k-meshes have 24 to 60 points.", "The Curie–Weiss temperature is much rougher than an ordering temperature, and can have the wrong sign where couplings compete.", "A coupling's neighbours are the number of such pairs that an atom of its first site has, on average.", "With the same couplings, quantum spins S would have mean-field and Curie–Weiss temperatures (S + 1)/S times as large as these classical ones.", "With a U the couplings and magnons may still be too strong. Classical spins order too low, which can hide that in the temperature.", "An element's sites are numbered as they come in the structure.", "The remaining notes are on the crystal's structure and ground state.", "In our tests on five chlorides and bromides, the gap in r²SCAN with a U was up to 1.5 eV too narrow. We have tested no fluoride, whose gap may be several eV too narrow.", "r²SCAN+U can choose the wrong magnetic order, or give one to a crystal that really has none."], "caution": "Some of these results are doubtful; see the notes after them.", "structure": {"cell": {"a": 5.456, "b": 6.394, "c": 7.351, "alpha": 109.01, "beta": 92.08, "gamma": 114}, "sites": [["Mg", "2i", 0.2886, 0.5563, 0.4111], ["Cr", "1a", 0, 0, 0], ["Cr", "1b", 0, 0, 0.5], ["S", "2i", 0.4837, 0.1446, 0.0101], ["F", "2i", 0.0249, 0.7036, 0.4921], ["F", "2i", 0.0457, 0.9306, 0.2322], ["F", "2i", 0.0734, 0.3323, 0.1485], ["F", "2i", 0.3855, 0.1638, 0.6035], ["F", "2i", 0.4907, 0.632, 0.6653]], "relaxed_in": "r²SCAN+U (U = 1 eV on Cr)", "starting_structure": "a calculated one from the Alexandria database"}, "values": {"neel_temperature_K": 24, "mean_field_temperature_K": 69, "curie_weiss_temperature_K": -58, "model_keeps_the_order": null, "magnon_bandwidth_meV": null, "mean_spins_with_what_they_induce_μB": {"Cr1": 3.0, "Cr2": 3.0}, "chief_couplings": [{"pair": "Cr1–Cr2", "distance_Å": 3.68, "neighbours": 2, "spins": "opposed", "J_meV": -3.78}, {"pair": "Cr1–Cr2", "distance_Å": 6.47, "neighbours": 2, "spins": "parallel", "J_meV": -0.16}, {"pair": "Cr1–Cr1", "distance_Å": 5.46, "neighbours": 2, "spins": "opposed", "J_meV": -7.31}, {"pair": "Cr1–Cr1", "distance_Å": 7.35, "neighbours": 2, "spins": "parallel", "J_meV": 0.1}, {"pair": "Cr2–Cr2", "distance_Å": 6.39, "neighbours": 2, "spins": "parallel", "J_meV": -0.02}, {"pair": "Cr2–Cr2", "distance_Å": 7.35, "neighbours": 2, "spins": "parallel", "J_meV": 0.1}]}, "ground_state": {"method": "r²SCAN+U", "program": "dft", "energy_above_hull_meV_per_atom": 186, "magnetic_order": "antiferromagnetic"}, "notes_on_the_results": {"notes": ["They are fitted to E = −Σ J e·e over pairs of unit vectors, so a positive J favours parallel spins. There are 12 couplings, out to 7.4 Å, which take in those of longer bonds. Of the couplings, 6 are too small to tell from none, and taken as none. The fit has no separate term for one bond within that reach. The fit misses the energies by 0.02 meV per spin, where those energies span 15 meV per spin.", "All of one atom's couplings add up to: Cr1 +22.1, Cr2 +7.39 meV. In such a sum each counts as positive where it favours this order. In the model, parallel spins lie 15 meV per spin above this order, with the structure held.", "Cooled in UppASD, the model ends in another collinear order, 0.02 meV per spin below this order. That gain is 0.3% of the cooled state's energy. In that state the Cr2–Cr2 pairs at 6.39 Å that are parallel in this order have a mean cosine of −1.00. The gain is under twice what the fit misses its own energies by, so it doesn't show which state is really lower.", "In a classical Monte Carlo (UppASD) the cooled state orders at 24 K, against 69 K in mean field. That state isn't the collinear order that was calculated, but is nearly level with it and has no net moment either, so its temperatures are taken for the crystal's. In one direction its order has next to no stiffness, since its layers or chains are hardly coupled or since couplings cancel, and a lone layer or chain of such spins never quite orders. So the Monte Carlo's figure is only an estimate: the temperature at which the order spreads across the finite sample that was simulated, or across one of its layers. Whether and where the real crystal orders would depend on its anisotropy and on quantum fluctuations, which are left out.", "The remaining notes are on the crystal's structure and ground state.", "The crystal's relaxation began in space group P1 with 16 atoms in the primitive cell, and ended within 0.03 Å of the higher symmetry of space group P-1."]}, "run_times": {"this_property": ["r²SCAN+U single point, 22 runs (spin-polarised): from 11 s to 25 s (both of those: 32 atoms, 24 k-points) on 16 vCPUs (AMD EPYC), summing to 6.5 min.", "UppASD, classical Heisenberg Monte Carlo temperature scan with the model's ground state (4 spins and 16 couplings per cell, supercells of some thousands of spins): 43 s on 16 vCPUs (Intel Xeon).", "Together these used 1.9 vCPU-hours."]}}